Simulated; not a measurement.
{"formula": "Ba2LaBiO6", "space_group": "C2/m", "property": "point defect", "of": {"defect": "Sm on La's site"}, "method": {"name": "r²SCAN supercell at one k-point, searched from several starting structures in PBEsol, corrected for its size, and set against HSE06's band edges, with the 4f electrons of Sm held in the core, as many as Sm³⁺ has", "program": "VASP 6.6.1, with our DFT code for the band edges and the permittivity, and pydefect 0.10.1 for the correction", "known_error": "This sort of defect wasn't checked systematically, but donors' levels deeper than 0.1 eV were 0.4 eV from measured ones on average, and anion vacancies' 0.6 eV; any level at which the 4f shell of Sm gains or loses an electron is missing, and so is any charge that needs one; formation energies were 0.5 eV off for Schottky and Frenkel pairs, nearly all in halides, and a like calculation of neutral oxygen vacancies was 0.8 eV off."}, "notes": ["Charges from +4 to −2 were calculated, in a supercell of 60 atoms whose images lie 10.7 Å apart. There, at one mean-value k-point, away from Γ, VASP relaxed 21 defect structures with PBEsol, and then, with r²SCAN, the best at each charge that the defect held. A relaxation stops, often at its first step in the second functional, once it is predicted to gain under 4 meV more in the first or 8 meV in the second, and that gain is counted. One that runs out of steps may have up to 50 meV left. The size correction (after Kumagai and Oba) uses a static permittivity of 19 to 29 by axis.", "The 4f electrons of Sm are held in the core, so any band edge, level or trapping that they would bring is left out.", "O₂ is taken as no richer than at 1000 K and 1 bar, and all else is at 0 K.", "The remaining notes are on the crystal's structure and ground state.", "The gap in r²SCAN is typically 20 to 30% too narrow, by our tests."], "structure": {"cell": {"a": 10.715, "b": 6.205, "c": 6.27, "beta": 125.11}, "sites": [["Ba", "4i", 0.2475, 0, 0.739], ["La", "2a", 0, 0, 0], ["Bi", "2d", 0, 0.5, 0.5], ["O", "4i", 0.266, 0, 0.1887], ["O", "8j", 0.043, 0.2613, 0.3099]], "relaxed_in": "r²SCAN", "starting_structure": "a calculated one from the Materials Project"}, "values": {"host_band_gap_eV": 3.5, "stable_charges": [0], "further_charges_may_be_stable": true, "transition_levels": [], "formation_energy_with_fermi_level_at_valence_band_top_eV": {"0": 0.1}, "formation_energy_with_fermi_level_in_mid_gap_eV": 0.1, "growth_for_these_energies": {"favours_the_defect": "most", "chemical_potentials_from_elements_at_0_K_eV": {"Sm": -7.87, "La": -7.6}, "in_equilibrium_with": ["solid Ba₂SmBiO₆ (structure by analogy)"]}}, "ground_state": {"method": "r²SCAN", "program": "our DFT code", "energy_above_hull_meV_per_atom": 0, "magnetic_order": "none"}, "notes_on_the_results": {"notes": ["Aligned by the mean electrostatic potential, HSE06's valence-band top lies 0.64 eV below r²SCAN's, and its conduction-band bottom 0.26 eV above r²SCAN's, whose gap is 2.59 eV with the supercell's settings. These values leave out spin–orbit coupling, which narrows the ground state's gap by 0.03 eV. Unless it is said below, a deep level stays put while those edges move, so its depth changes by that edge's shift.", "At a charge of 0, it has 6 O at 2.31 Å, where La had 6 O at 2.37 Å. At a charge of +2, it has 6 O at 2.20 to 2.42 Å, where La had 6 O at 2.37 Å, and one O atom has moved 1.7 Å off its site. At a charge of −2, it has 6 O at 2.20 to 2.33 Å, where La had 6 O at 2.37 Å. At a charge of +3, with one unpaired electron and 75% of the atoms' spin on two O, it has 6 O at 2.17 to 2.45 Å, where La had 6 O at 2.37 Å, and lies 0.3 Å off the site, and one O atom has moved 1.8 Å off its site.", "The following capture's numbers are only for information, and aren't settled, since the energy of one of its two charges isn't. At a charge of −2 the defect can capture a hole from the valence-band top, which frees 2.85 eV. The atoms then move, by 1.6 amu^½ Å in mass-weighted distance, and give 0.59 eV to phonons, so the emission peaks at 2.25 eV. Of that relaxation, 0.05 eV is the correction for the cell's size, mostly for the ions' polarisation beyond it. The motion and its forces are only those within the cell. By the forces that set off that motion, the phonons' mean energy is 64 meV, and so the Huang–Rhys factor is 9.3. That makes the band 0.46 eV wide at half its height in the cold, and 0.50 eV at 300 K. The two states' parabolas cross 2.1 eV up, which is the classical barrier to capture without light. Any error in HSE06's gap passes into these energies. This capture is at the level (−1/−2), 2.85 eV above the valence-band top and 0.65 eV below the conduction-band bottom. That isn't among the levels above, since the state at a charge of −1 misses being stable by 0.21 eV where it comes nearest. In that state, with one unpaired electron and 83% of the atoms' spin on one Bi and six O, it has 6 O at 2.25 to 2.32 Å, where La had 6 O at 2.37 Å.", "At a charge of +3 the last hole lies on the host, is repelled by the defect, and is bound by less than the valence-band top moves from r²SCAN to HSE06, so that charge isn't counted. At a charge of +2, but for the move of the valence-band top to HSE06's, holes are bound hardly more deeply than in the perfect crystal, if at all, and may lie on the host. So that charge isn't counted. At a charge of −2, but for the move of the conduction-band bottom to HSE06's, electrons are bound hardly more deeply than in the perfect crystal, if at all, and may lie on the host. So that charge isn't counted. Whether a charge more positive than 0 is stable isn't known, since that turns on an energy that this method can't give. Whether a charge more negative than 0 is stable isn't known, since that turns on an energy that this method can't give.", "These numbers aren't settled, and are only for information. With the Fermi level at the valence-band top, the formation energy came out at −1.77 eV at a charge of +3, −1.24 eV at +2, −0.52 eV at +1, 3.37 eV at −1 and 6.22 eV at −2. Counted from the valence-band top, the runs put the level (+3/+2) at 0.53 eV, the level (+2/0) at 0.67 eV and the level (0/−2) at 3.06 eV.", "An electron that might trap itself beside it wasn't sought. This Sm has no valence electron left to give once the defect's charge is 0, so at +2 the further holes are on the host's atoms, some of which may have formed a new bond. Only the nearest neighbours are listed, so longer bonds may be left out. In such a compound of Bi, HSE06's gap may be too wide as well as too narrow, and the levels' depths err with it. The edges' error also passes into the formation energies of charged states, and of those with a shallow or localised carrier."]}, "run_times": {"this_property": ["Our DFT code, r²SCAN single point (10 atoms, 60 k-points): 8 s on 4 vCPUs (AMD EPYC).", "Our DFT code, HSE06 single point with band energies (10 atoms, 60 k-points, bands at 6 k-points): 86 s on 16 vCPUs (AMD EPYC).", "Our DFT code, r²SCAN single point with band energies (10 atoms, 5×5×5 k-mesh, bands at 4 k-points): 12 s on 4 vCPUs (AMD EPYC).", "Our DFT code, r²SCAN DFPT Γ-point phonons, permittivity and Born charges with their ground state (10 atoms, 96 k-points, further k-points of its own for the field's response): 30 s on 16 vCPUs (AMD EPYC).", "pydefect, finite-size charge corrections, 28 runs: 2 to 3 s each on 4 vCPUs, summing to 63 s.", "Its runs, timed or not, include those on the perfect crystal, and any on an element, but not those behind its hull of competing phases."]}}